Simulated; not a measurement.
{"formula": "TiPdSn", "space_group": "F-43m", "property": "band gap under pressure", "method": {"name": "r²SCAN, from cells of slightly less and more volume with the shape and atoms relaxed, at 0 K", "program": "dft", "known_error": "In our tests of r²SCAN on nine mostly stiff crystals without moments, the gap's dE/d ln V was on average 1.0 eV from the measured one and its dE/dP 7 meV per GPa, though a soft crystal's error per GPa can be many times that."}, "notes": ["The slopes leave out spin–orbit coupling, which can change them.", "The remaining notes are on the crystal's structure and ground state.", "In an intermetallic compound, boride, carbide or silicide of a transition metal, the gap in r²SCAN can be too wide as well as too narrow."], "caution": "Some of these results are doubtful; see the notes after them.", "values": {"gap_slope_with_pressure_meV_per_GPa": 5.4, "gap_slope_with_log_volume_eV": -0.71, "least_direct_gap_slope_with_log_volume_eV": -2.08, "hydrostatic_bulk_modulus_GPa": 131}, "structure": {"cell": {"a": 6.17}, "sites": [["Ti", "4a", 0, 0, 0], ["Pd", "4c", 0.25, 0.25, 0.25], ["Sn", "4b", 0.5, 0.5, 0.5]], "relaxed_in": "r²SCAN", "starting_structure": "a calculated one from the Materials Project"}, "ground_state": {"method": "r²SCAN", "program": "dft", "energy_above_hull_meV_per_atom": 0, "band_gap_eV": 0.55, "band_gap_with_spin_orbit_eV": 0.53, "magnetic_order": "none"}, "notes_on_the_results": {"notes": ["With 2% less and more volume (steps of 0.02 in ln V), and the shape and atoms relaxed, the pressure changes by +2.75 and −2.51 GPa, which is a bulk modulus of 131 GPa.", "The r²SCAN gap changes by +14 meV when squeezed and by −14 meV when stretched, so dE/d ln V is −0.71 eV and dE/dP is 5.4 meV per GPa.", "The least direct gap changes by +42 meV when squeezed and by −41 meV when stretched, so its dE/d ln V is −2.08 eV and its dE/dP is 15.8 meV per GPa.", "A slope of under 1 eV in the volume is within the method's error, so even its sign is unsure."]}, "run_times": {"this_property": ["r²SCAN relaxation in a fixed cell, 3 runs (3 atoms, 9×9×9 k-mesh, 1 step): 8 s each on 4 vCPUs (AMD EPYC), summing to 24 s.", "r²SCAN single point with band energies, 3 runs (3 atoms, 7×7×7 k-mesh, bands at 34 k-points): 6 to 7 s each on 4 vCPUs (AMD EPYC), summing to 19 s.", "Together these used 2.9 vCPU-minutes."]}}